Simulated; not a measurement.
{"material": "amorphous SiO₂/largely crystalline HfO₂ with an oxide layer of 75% V and 25% Be", "family": "dipole layers between amorphous silica and largely crystalline hafnia", "design": {"dopant": "Be", "codopant": "V", "share": 75}, "added_cations_1e14_per_cm2": {"Be": 1.81, "V": 5.44}, "method": "Learned potentials made this structure. NEP89 quenched the two films, and PET-MAD relaxed them, and then, with every mass set to 25 u, melted the middle of the stack at 5000 K, held it at 3200 K for 4.5 ps, cooled it to 1400 K in 9 ps and then to 100 K, and relaxed it. r²SCAN at 500 eV (PAW, Γ point, dipole correction) then relaxed it for up to 12 steps, towards 0.12 eV/Å. Atoms tagged 0 stayed where the potentials put them, and those tagged 2 moved as one body. The undoped stacks' and crystalline oxides' values were calculated beforehand in the DFT code, with the same PAW files. A threshold shift is the vacuum step of a blank, which is the same stack with a layer of HfO₂, less this stack's.", "check_against_measurements": "This method missed its check: for six elements, differences between mean shifts were 0.32 V off, where 0.25 was allowed and predicting no change gives 0.44. That supports a large change's direction, and not its size. The other quantities are unchecked. No measured shift was compared for Be. No measured shift was compared for V.", "limits": "There is no silicon channel, gate metal or fixed charge, and the layer was put at the interface by hand. The potentials have no explicit long-range electrostatics. PET-MAD's energies favour large dipoles more than r²SCAN's do, so it probably exaggerates differences between layers. The slab's free faces can set its gap. The melt's height is fixed by an assumed volume for each oxide, which the added thickness mostly repeats.", "note": "This is one small glass. Its step scatters from glass to glass by 0.6 to 1.2 V, depending on the layer, so only the mean of many is a prediction. A state's shares are as the DFT code divides it among the atoms, and another division would give other shares.", "zero_of_the_shifts": "The blank only adds HfO₂ to HfO₂, which should shift nothing, yet its vacuum step lies 0.26 ± 0.05 V from that of the stack with no layer, for an unknown cause. So the zero of these shifts is unsure by about that much, and those from the blank were mostly more negative than the measured ones.", "threshold_shift_of_all_cells_V": {"mean": 0.0, "standard_error": 0.072, "cells": 127, "mean_from_the_stack_with_no_layer": 0.265}, "r2SCAN": {"vacuum_step_hafnia_less_silica_eV": -0.504, "slab_gap_eV": 1.861, "highest_filled_state_shares": {"Si": 0.0, "O": 0.93, "Hf": 0.06, "Be": 0.0, "V": 0.01}, "lowest_empty_state_shares": {"Si": 0.01, "O": 0.27, "Hf": 0.02, "Be": 0.0, "V": 0.7}, "threshold_shift_V": -1.328, "largest_force_left_eV_per_angstrom": 0.082, "dopants": {"Be": {"effective_coordination_number": 3.95, "oxygen_bond_angstrom": 1.653, "share_of_its_oxygens_on_Si": 0.5, "share_of_its_oxygens_on_Hf": 0.25}, "V": {"effective_coordination_number": 3.83, "oxygen_bond_angstrom": 1.712, "share_of_its_oxygens_on_Si": 0.39, "share_of_its_oxygens_on_Hf": 0.35}}, "Si_O_Si_bridges": 42, "oxygens_on_one_Si": 13, "O_O_bonds": 0}, "structure_from_the_learned_potentials": {"cell_angstrom": [10.5, 10.5, 30.0], "elements": "Si O O O O Si O Si O O O O O O O O Si O O O O Si Si O Si Si Si Si O O O O O O O O O Si O O O Si Si O O O Si O Si Si Si Si O O Si O O O O O O O Si Si O O Si Si O Si O O Hf O O O Hf O O Hf O Hf Hf Hf O O O Hf Hf Hf O O O O O O O O O O O Hf O Hf Hf O O O Hf Hf O Hf O Hf O O O O O Hf Hf O O O O O Hf O O O O Hf Hf O Hf O O O O O O O Hf Hf Be O O O O O O V O O O O O V O O V O V V O O V Be O", "tags": "1111100110011010000000000111011101111111110010011001101101101011000000012121111111212112121212121221222211211111112122222122211122122111222212221111111111111111111111111", "positions_angstrom": [[0.874, 10.152, 13.298], [8.89, 1.831, 11.723], [8.301, 10.236, 13.089], [0.033, 9.028, 12.54], [4.123, 10.387, 10.699], [8.188, 0.898, 7.051], [1.486, 5.811, 5.402], [2.797, 0.585, 11.233], [10.108, 6.041, 11.882], [5.612, 6.841, 7.398], [10.018, 4.666, 8.661], [8.293, 3.495, 9.979], [3.632, 4.874, 15.04], [2.063, 1.444, 8.022], [8.758, 9.151, 10.629], [3.98, 1.221, 6.073], [5.26, 0.381, 6.644], [0.76, 6.857, 7.717], [5.217, 0.581, 8.244], [10.128, 4.132, 6.155], [8.543, 2.496, 7.377], [6.962, 6.324, 8.197], [1.515, 7.2, 6.311], [6.756, 0.891, 6.239], [4.861, 9.972, 9.353], [2.595, 4.472, 13.789], [9.594, 2.676, 10.538], [8.923, 1.242, 13.21], [9.312, 0.175, 6.076], [3.135, 2.174, 11.204], [4.083, 4.109, 12.84], [1.455, 5.707, 10.025], [3.102, 7.544, 6.525], [1.213, 9.896, 14.864], [5.909, 3.349, 10.986], [2.323, 0.048, 12.694], [6.265, 9.414, 9.948], [6.722, 4.646, 17.345], [1.599, 0.075, 10.282], [10.288, 1.684, 9.446], [6.579, 5.498, 9.555], [6.963, 2.744, 15.187], [1.259, 4.335, 6.115], [4.125, 8.691, 8.659], [2.271, 5.79, 17.205], [7.865, 5.227, 7.331], [2.407, 1.551, 6.392], [8.269, 7.611, 12.767], [8.731, 6.047, 12.733], [0.943, 5.465, 8.538], [9.067, 4.085, 7.41], [7.738, 9.165, 9.363], [1.724, 9.163, 17.409], [0.387, 9.993, 7.941], [8.906, 8.989, 12.228], [6.081, 1.391, 15.53], [1.448, 0.438, 5.696], [0.036, 1.045, 13.528], [5.791, 6.158, 20.667], [7.754, 7.709, 8.63], [0.245, 3.61, 11.194], [8.077, 10.421, 8.396], [7.108, 4.399, 10.627], [0.84, 5.111, 11.401], [0.643, 8.482, 5.758], [5.111, 9.277, 6.319], [0.287, 9.986, 6.318], [4.492, 8.036, 7.203], [2.027, 2.975, 5.658], [0.948, 0.635, 8.942], [1.867, 4.512, 7.618], [2.069, 5.179, 12.405], [8.465, 9.65, 23.06], [1.105, 4.107, 19.413], [4.584, 9.643, 24.546], [5.504, 6.814, 14.798], [9.976, 0.676, 20.469], [5.283, 4.972, 16.673], [0.084, 7.246, 15.987], [0.207, 2.684, 18.099], [6.212, 2.574, 20.759], [2.234, 9.818, 19.289], [0.63, 0.888, 24.157], [4.979, 0.469, 17.121], [7.35, 0.901, 22.777], [8.654, 6.15, 20.933], [10.286, 4.373, 16.585], [5.881, 0.896, 24.17], [9.936, 4.637, 20.459], [3.222, 6.134, 23.066], [3.343, 9.844, 20.961], [1.775, 9.636, 24.584], [2.524, 3.095, 16.785], [4.584, 6.137, 24.547], [3.306, 5.837, 20.972], [1.776, 6.133, 24.584], [9.151, 1.32, 18.732], [7.029, 6.149, 24.598], [1.779, 2.634, 24.583], [0.494, 6.498, 20.059], [4.634, 4.393, 22.582], [0.632, 7.886, 24.161], [4.63, 0.891, 22.585], [0.631, 4.386, 24.16], [1.886, 1.582, 15.318], [3.19, 7.855, 19.257], [4.587, 2.645, 24.539], [6.227, 3.976, 14.504], [7.576, 2.534, 19.265], [9.565, 7.934, 20.445], [7.405, 3.281, 16.709], [4.886, 0.942, 20.455], [9.101, 3.909, 18.804], [2.269, 5.96, 19.327], [9.877, 0.9, 22.573], [3.667, 2.64, 20.942], [9.881, 7.894, 22.577], [4.634, 7.885, 22.588], [9.834, 9.649, 24.531], [5.881, 4.396, 24.172], [8.467, 6.149, 23.066], [3.718, 0.81, 15.517], [7.352, 7.897, 22.78], [7.03, 2.647, 24.592], [7.027, 9.647, 24.589], [8.639, 9.698, 20.94], [4.96, 4.333, 20.507], [6.199, 1.207, 18.539], [2.103, 0.886, 22.769], [9.835, 6.144, 24.539], [8.968, 2.617, 20.947], [8.465, 2.65, 23.061], [3.22, 9.637, 23.067], [3.718, 0.597, 18.649], [4.925, 7.913, 20.442], [6.239, 7.71, 18.561], [9.879, 4.398, 22.576], [2.108, 7.884, 22.776], [7.352, 4.402, 22.781], [2.104, 4.385, 22.771], [1.114, 1.212, 19.362], [9.838, 2.646, 24.533], [5.883, 7.893, 24.175], [3.22, 2.637, 23.062], [5.268, 5.144, 15.017], [1.237, 5.244, 14.599], [7.323, 8.485, 16.107], [4.867, 9.036, 16.73], [8.915, 8.067, 18.515], [2.079, 2.941, 13.963], [2.751, 7.742, 15.318], [5.69, 8.398, 15.326], [0.354, 1.63, 16.471], [5.44, 9.614, 14.2], [8.232, 2.18, 14.307], [5.83, 9.653, 20.486], [6.458, 4.245, 18.88], [1.449, 8.403, 15.925], [9.01, 5.508, 14.246], [3.802, 4.538, 18.704], [3.383, 4.572, 16.952], [0.545, 9.356, 20.273], [4.609, 2.784, 12.026], [10.35, 5.545, 15.444], [5.018, 1.548, 13.068], [7.626, 5.145, 11.971], [7.562, 7.592, 17.618], [5.026, 0.703, 14.424], [7.724, 5.901, 17.119]]}, "structure_after_r2SCAN": {"cell_angstrom": [10.5, 10.5, 30.0], "elements": "Si O O O O Si O Si O O O O O O O O Si O O O O Si Si O Si Si Si Si O O O O O O O O O Si O O O Si Si O O O Si O Si Si Si Si O O Si O O O O O O O Si Si O O Si Si O Si O O Hf O O O Hf O O Hf O Hf Hf Hf O O O Hf Hf Hf O O O O O O O O O O O Hf O Hf Hf O O O Hf Hf O Hf O Hf O O O O O Hf Hf O O O O O Hf O O O O Hf Hf O Hf O O O O O O O Hf Hf Be O O O O O O V O O O O O V O O V O V V O O V Be O", "tags": "1111100110011010000000000111011101111111110010011001101101101011000000012121111111212112121212121221222211211111112122222122211122122111222212221111111111111111111111111", "positions_angstrom": [[0.88, 10.107, 13.343], [8.92, 1.809, 11.751], [8.302, 10.2, 13.082], [0.044, 9.002, 12.546], [4.115, 10.376, 10.698], [8.188, 0.898, 7.051], [1.486, 5.811, 5.402], [2.795, 0.569, 11.262], [10.136, 5.993, 11.912], [5.612, 6.841, 7.398], [10.018, 4.666, 8.661], [8.302, 3.475, 9.995], [3.652, 4.832, 15.103], [2.063, 1.444, 8.022], [8.759, 9.126, 10.633], [3.98, 1.221, 6.073], [5.26, 0.381, 6.644], [0.76, 6.857, 7.717], [5.217, 0.581, 8.244], [10.128, 4.132, 6.155], [8.543, 2.496, 7.377], [6.962, 6.324, 8.197], [1.515, 7.2, 6.311], [6.756, 0.891, 6.239], [4.861, 9.972, 9.353], [2.607, 4.423, 13.857], [9.6, 2.651, 10.554], [8.931, 1.197, 13.233], [9.312, 0.175, 6.076], [3.162, 2.153, 11.263], [4.107, 4.057, 12.902], [1.462, 5.678, 10.032], [3.102, 7.544, 6.525], [1.226, 9.8, 14.895], [5.917, 3.336, 11.018], [2.317, 0.02, 12.713], [6.266, 9.418, 9.945], [6.763, 4.526, 17.444], [1.602, 0.094, 10.286], [10.274, 1.67, 9.436], [6.595, 5.483, 9.556], [6.971, 2.687, 15.236], [1.259, 4.335, 6.115], [4.125, 8.691, 8.659], [2.312, 5.662, 17.311], [7.865, 5.227, 7.331], [2.407, 1.551, 6.392], [8.299, 7.573, 12.78], [8.757, 6.007, 12.761], [0.943, 5.465, 8.538], [9.067, 4.085, 7.41], [7.741, 9.163, 9.369], [1.735, 9.046, 17.494], [0.387, 9.993, 7.941], [8.922, 8.954, 12.234], [6.08, 1.352, 15.606], [1.448, 0.438, 5.696], [0.034, 0.99, 13.58], [5.835, 5.995, 20.755], [7.754, 7.709, 8.63], [0.27, 3.572, 11.184], [8.077, 10.421, 8.396], [7.115, 4.385, 10.642], [0.868, 5.068, 11.421], [0.643, 8.482, 5.758], [5.111, 9.277, 6.319], [0.287, 9.986, 6.318], [4.492, 8.036, 7.203], [2.027, 2.975, 5.658], [0.948, 0.635, 8.942], [1.867, 4.512, 7.618], [2.088, 5.103, 12.441], [8.534, 9.46, 23.177], [1.145, 3.932, 19.484], [4.653, 9.453, 24.663], [5.568, 6.733, 14.881], [10.023, 0.481, 20.587], [5.327, 4.878, 16.764], [0.094, 7.151, 16.073], [0.239, 2.479, 18.24], [6.272, 2.395, 20.871], [2.292, 9.624, 19.393], [0.699, 0.698, 24.274], [5.008, 0.346, 17.196], [7.419, 0.711, 22.894], [8.718, 5.958, 21.045], [10.303, 4.302, 16.64], [5.951, 0.706, 24.288], [9.988, 4.449, 20.571], [3.291, 5.944, 23.183], [3.403, 9.649, 21.065], [1.844, 9.446, 24.702], [2.654, 2.971, 16.81], [4.653, 5.947, 24.665], [3.357, 5.639, 21.076], [1.846, 5.943, 24.702], [9.185, 1.13, 18.849], [7.099, 5.959, 24.716], [1.848, 2.444, 24.701], [0.566, 6.302, 20.208], [4.703, 4.203, 22.7], [0.702, 7.696, 24.279], [4.7, 0.701, 22.702], [0.7, 4.196, 24.278], [1.952, 1.523, 15.385], [3.229, 7.677, 19.353], [4.656, 2.455, 24.657], [6.231, 3.917, 14.557], [7.616, 2.359, 19.38], [9.639, 7.742, 20.566], [7.454, 3.207, 16.743], [4.937, 0.765, 20.562], [9.138, 3.731, 18.911], [2.318, 5.784, 19.435], [9.946, 0.71, 22.69], [3.726, 2.46, 21.04], [9.951, 7.704, 22.695], [4.704, 7.695, 22.705], [9.904, 9.459, 24.648], [5.95, 4.206, 24.29], [8.537, 5.959, 23.183], [3.744, 0.668, 15.576], [7.422, 7.707, 22.897], [7.099, 2.457, 24.71], [7.096, 9.457, 24.707], [8.71, 9.504, 21.058], [5.008, 4.168, 20.616], [6.243, 1.052, 18.607], [2.173, 0.696, 22.886], [9.905, 5.954, 24.656], [9.035, 2.433, 21.054], [8.535, 2.46, 23.179], [3.289, 9.447, 23.184], [3.77, 0.407, 18.735], [4.974, 7.754, 20.55], [6.295, 7.623, 18.677], [9.948, 4.208, 22.694], [2.177, 7.694, 22.893], [7.421, 4.212, 22.899], [2.173, 4.195, 22.888], [1.15, 1.032, 19.466], [9.907, 2.456, 24.65], [5.952, 7.703, 24.292], [3.289, 2.447, 23.18], [5.292, 5.084, 15.093], [1.243, 5.183, 14.644], [7.399, 8.399, 16.229], [4.913, 8.901, 16.797], [8.993, 7.91, 18.635], [2.118, 2.881, 14.026], [2.742, 7.645, 15.418], [5.78, 8.314, 15.41], [0.438, 1.524, 16.562], [5.539, 9.555, 14.303], [8.219, 2.116, 14.33], [5.894, 9.488, 20.623], [6.486, 4.058, 18.958], [1.442, 8.327, 15.994], [9.016, 5.463, 14.277], [3.858, 4.383, 18.788], [3.45, 4.472, 17.042], [0.609, 9.172, 20.378], [4.642, 2.744, 12.087], [10.351, 5.468, 15.497], [5.032, 1.501, 13.137], [7.645, 5.125, 11.981], [7.62, 7.491, 17.737], [5.066, 0.633, 14.508], [7.754, 5.796, 17.258]]}, "run_times": ["melt and quench of 2 cells with the learned potential PET-MAD, 64 runs (169 atoms): 3,076 to 5,686 s each on 4 vCPUs (AMD EPYC, Intel Xeon).", "r²SCAN relaxation, 127 runs (169 atoms): 107 to 1,197 s each on 16 vCPUs (AMD EPYC, Intel Xeon).", "HSE06 single point, 4 runs (169 atoms): 589 to 665 s each on 16 vCPUs (AMD EPYC)."]}